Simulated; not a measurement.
{"series": "Au on Al's site in AlN, at each charge, as a scatterer of heat", "what_changes": "the charge", "about": "These values are gathered from the members' own records, and the series may have further members that aren't given here. A pair of members is compared in the methods that have both. The methods disagree on it if two put it in opposite orders, each by more than any stated margin, and it's otherwise too close to tell if one is within that margin. Signs are counted likewise. A percentage is null where the mean size is within the margin. Agreement between methods doesn't show that they're right.", "quantities": [{"quantity": "the thermal resistivity that 1e20 defects per cm³ add at 300 K, in m K/kW", "methods_and_checks": ["Each value is from VASP's force constants in that method, our T-matrix for one defect, and phono3py's Boltzmann equation, with our own sum over the three lowest branches. HSE06 and PBEsol take part of their force constants from r²SCAN, so the three aren't independent. Scattering by free carriers is left out, and for dopants that give them the measured added resistivity is typically four times r²SCAN's. For other impurities r²SCAN's is typically off by a factor of 1.6, either way. Both missed our pass mark of 1.5. Defects nearly always lower the conductivity, so the tally of signs says little here."], "members": [{"member": "a charge of +1", "r²SCAN": 5.81, "HSE06": 5.93, "PBEsol": 6.08}, {"member": "a charge of 0", "note": "It's rough in r²SCAN, for a reason that its own record gives.", "r²SCAN": 7.52}, {"member": "a charge of −2", "note": "It's rough in r²SCAN and PBEsol, for a reason that its own record gives.", "r²SCAN": 5.46, "HSE06": 5.69, "PBEsol": 6.18}], "agreement": {"all methods": {"on_each_member's_sign": {"agree": 2, "disagree": 0}, "on_each_pair's_order": {"agree": 0, "disagree": 1}}, "HSE06 against r²SCAN": {"on_each_member's_sign": {"agree": 2, "disagree": 0}, "on_each_pair's_order": {"agree": 1, "disagree": 0}, "mean_difference": 0.175, "mean_absolute_difference_as_percent_of_the_mean_size": 3.1, "mean_absolute_difference_in_changes_between_members_as_percent_of_their_mean_size": 31.4}, "PBEsol against r²SCAN": {"on_each_member's_sign": {"agree": 2, "disagree": 0}, "on_each_pair's_order": {"agree": 0, "disagree": 1}, "mean_difference": 0.495, "mean_absolute_difference_as_percent_of_the_mean_size": 8.8, "mean_absolute_difference_in_changes_between_members_as_percent_of_their_mean_size": 128.6}}}, {"quantity": "the fall in the conductivity, as a mean over directions, at 300 K with 1e20 defects per cm³, in per cent", "methods_and_checks": ["Each value is from VASP's force constants in that method, our T-matrix for one defect, and phono3py's Boltzmann equation, with our own sum over the three lowest branches. HSE06 and PBEsol take part of their force constants from r²SCAN, so the three aren't independent. Scattering by free carriers is left out, and for dopants that give them the measured added resistivity is typically four times r²SCAN's. For other impurities r²SCAN's is typically off by a factor of 1.6, either way. Both missed our pass mark of 1.5. Defects nearly always lower the conductivity, so the tally of signs says little here."], "members": [{"member": "a charge of +1", "r²SCAN": 66.3, "HSE06": 66.5, "PBEsol": 65.2}, {"member": "a charge of 0", "note": "It's rough in r²SCAN, for a reason that its own record gives.", "r²SCAN": 71.8}, {"member": "a charge of −2", "note": "It's rough in r²SCAN and PBEsol, for a reason that its own record gives.", "r²SCAN": 64.9, "HSE06": 65.6, "PBEsol": 65.6}], "agreement": {"margin": 1.0, "all methods": {"on_each_member's_sign": {"agree": 2, "disagree": 0}, "on_each_pair's_order": {"agree": 0, "disagree": 0, "too_close_to_tell": 1}}, "HSE06 against r²SCAN": {"on_each_member's_sign": {"agree": 2, "disagree": 0}, "on_each_pair's_order": {"agree": 0, "disagree": 0, "too_close_to_tell": 1}, "mean_difference": 0.45, "mean_absolute_difference_as_percent_of_the_mean_size": 0.7, "mean_absolute_difference_in_changes_between_members_as_percent_of_their_mean_size": 35.7}, "PBEsol against r²SCAN": {"on_each_member's_sign": {"agree": 2, "disagree": 0}, "on_each_pair's_order": {"agree": 0, "disagree": 0, "too_close_to_tell": 1}, "mean_difference": -0.2, "mean_absolute_difference_as_percent_of_the_mean_size": 1.4, "mean_absolute_difference_in_changes_between_members_as_percent_of_their_mean_size": 128.6}}}, {"quantity": "the guest's mean stiffness against being moved alone, as a change in per cent from that of the atom that it replaces", "methods_and_checks": ["Each value is from VASP's force constants in that method, our T-matrix for one defect, and phono3py's Boltzmann equation, with our own sum over the three lowest branches. HSE06 and PBEsol take part of their force constants from r²SCAN, so the three aren't independent. Scattering by free carriers is left out, and for dopants that give them the measured added resistivity is typically four times r²SCAN's. For other impurities r²SCAN's is typically off by a factor of 1.6, either way. Both missed our pass mark of 1.5."], "members": [{"member": "a charge of +1", "r²SCAN": -55.0, "HSE06": -54.0, "PBEsol": -52.0}, {"member": "a charge of 0", "note": "It's rough in r²SCAN, for a reason that its own record gives.", "r²SCAN": -56.0}, {"member": "a charge of −2", "note": "It's rough in r²SCAN and PBEsol, for a reason that its own record gives.", "r²SCAN": -77.0, "HSE06": -75.0, "PBEsol": -75.0}], "agreement": {"margin": 2.0, "all methods": {"on_each_member's_sign": {"agree": 2, "disagree": 0}, "on_each_pair's_order": {"agree": 1, "disagree": 0}}, "HSE06 against r²SCAN": {"on_each_member's_sign": {"agree": 2, "disagree": 0}, "on_each_pair's_order": {"agree": 1, "disagree": 0}, "mean_difference": 1.5, "mean_absolute_difference_as_percent_of_the_mean_size": 2.3, "mean_absolute_difference_in_changes_between_members_as_percent_of_their_mean_size": 4.5}, "PBEsol against r²SCAN": {"on_each_member's_sign": {"agree": 2, "disagree": 0}, "on_each_pair's_order": {"agree": 1, "disagree": 0}, "mean_difference": 2.5, "mean_absolute_difference_as_percent_of_the_mean_size": 3.8, "mean_absolute_difference_in_changes_between_members_as_percent_of_their_mean_size": 4.5}}}]}